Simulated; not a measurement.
{"formula": "BaO", "space_group": "P6_3/mmc", "property": "point defect", "of": {"defect": "Ba vacancy"}, "method": {"name": "r²SCAN supercell at one k-point, searched from several starting structures in PBEsol, corrected for its size, and set against HSE06's band edges", "program": "VASP 6.6.1, with our DFT code for the band edges and the permittivity, and pydefect 0.10.1 for the correction", "known_error": "This sort of defect wasn't checked systematically, but donors' levels deeper than 0.1 eV were 0.4 eV from measured ones on average, and anion vacancies' 0.6 eV, and localised holes were up to 0.8 eV too deep; formation energies were 0.5 eV off for Schottky and Frenkel pairs, nearly all in halides, and a like calculation of neutral oxygen vacancies was 0.8 eV off."}, "notes": ["Charges from +2 to −2 were calculated, in a supercell of 48 atoms whose images lie 10.1 Å apart. There, at one mean-value k-point, away from Γ, VASP relaxed 16 defect structures with PBEsol, and then, with r²SCAN, the best at each charge that the defect held. A relaxation stops, often at its first step in the second functional, once it is predicted to gain under 4 meV more in the first or 8 meV in the second, and that gain is counted. One that runs out of steps may have up to 50 meV left. The size correction (after Kumagai and Oba) uses a static permittivity of 16 to 38 by axis.", "At a charge of 0 or above, the vacancy's holes can bond the anions around it in many ways. So further starting structures brought those anions together, or moved one towards the empty site. The most promising new structures, if any, were also relaxed in r²SCAN, and count where it finds them clearly lower. A still lower one isn't ruled out.", "The remaining notes are on the crystal's structure and ground state.", "A real form can lie above another if it is made at high pressure or temperature. DFT can also misrank two forms, as r²SCAN puts rutile above anatase, and hcp Co above bcc.", "The gap in r²SCAN is typically 20 to 30% too narrow, by our tests."], "caution": "Some of these results are doubtful; see the notes after them.", "values": {"host_band_gap_eV": 3.81, "stable_charges": [0, -1, -2], "transition_levels": [{"charges": "0/-1", "above_valence_band_eV": null, "below_conduction_band_eV": null}, {"charges": "-1/-2", "above_valence_band_eV": 0.72, "below_conduction_band_eV": 3.09, "kind": "hole localised at the defect"}], "formation_energy_with_fermi_level_at_valence_band_top_eV": {"0": 3.1, "-1": 3.36, "-2": 4.08}, "formation_energy_with_fermi_level_in_mid_gap_eV": 0.28, "growth_for_these_energies": {"favours_the_defect": "most", "chemical_potentials_from_elements_at_0_K_eV": {"Ba": -4.39}, "in_equilibrium_with": ["O₂ gas at 1000 K and 1 bar"]}, "opposite_growth": {"chemical_potentials_from_elements_at_0_K_eV": {"Ba": -0.09}, "in_equilibrium_with": ["solid Ba₂O from our own calculations"], "adds_to_formation_energy_eV": 4.3}, "unpaired_electrons": {"0": 0, "-1": 1, "-2": 0}, "capture_of_a_carrier": {"charge_before": -1, "captures": "electron", "zero_phonon_line_eV": 3.09, "relaxation_energy_eV": 0.64, "mean_phonon_energy_meV": 34, "huang_rhys_factor": 18.9, "classical_barrier_to_nonradiative_capture_eV": 2.34, "emission_peak_if_radiative_eV": 2.45, "emission_width_at_300_K_eV": 0.46}}, "structure": {"cell": {"a": 3.787, "c": 6.616}, "sites": [["Ba", "2c", "1/3", "2/3", 0.25], ["O", "2a", 0, 0, 0]], "relaxed_in": "r²SCAN", "starting_structure": "a calculated one from the Materials Project"}, "ground_state": {"method": "r²SCAN", "program": "our DFT code", "energy_above_hull_meV_per_atom": 15, "magnetic_order": "none"}, "notes_on_the_results": {"notes": ["Aligned by the mean electrostatic potential, HSE06's valence-band top lies 0.70 eV below r²SCAN's, and its conduction-band bottom 0.34 eV above r²SCAN's, whose gap is 2.77 eV with the supercell's settings. Unless it is said below, a deep level stays put while those edges move, so its depth changes by that edge's shift.", "The level (0/−1) isn't settled, since if the localised hole comes out too deep, it comes out too near the valence band. The crossing (0/−2) doesn't depend on that, and lies 0.49 eV above the valence-band top. At the level (−1/−2) the hole is localised on and around one O (one with 5 Ba neighbours). Its energy is taken from the orbital that it empties, in the distorted cell with that orbital filled, since r²SCAN would spread it out, and moves with the valence-band top from r²SCAN to HSE06.", "At a charge of −2, its 6 nearest O (at first 2.74 Å away) move about 0.2 Å outwards. At a charge of 0, one O atom nearby moves 1.0 Å, and then has 1 O at 1.54 Å, while one other O atom moves 0.8 Å. At a charge of −1 the defect has the localised hole. 45% of its orbital is on one O, with 25% on another O and 8% on one Ba, up to 4.6 Å away. The first O's 5 bonds to Ba, of 2.56 to 2.71 Å, change by between −0.04 and +0.12 Å.", "At a charge of −1 the defect can capture an electron from the conduction-band bottom, which frees 3.09 eV. The atoms then move, by 2.6 amu^½ Å in mass-weighted distance, and give 0.64 eV to phonons, so the emission peaks at 2.45 eV. Of that relaxation, 0.39 eV is the correction for the cell's size, mostly for the ions' polarisation beyond it. The motion and its forces are only those within the cell. By the forces that set off that motion, the phonons' mean energy is 34 meV, and so the Huang–Rhys factor is 19. That makes the band 0.35 eV wide at half its height in the cold, and 0.46 eV at 300 K. The two states' parabolas cross 2.3 eV up, which is the classical barrier to capture without light. Any error in HSE06's gap passes into these energies. Stiff modes rule the phonons' mean energy, so the Huang–Rhys factor is a lower bound. In our tests in GaN, this method's emission peaks were 0.15 to 0.9 eV too low.", "By this method a hole also traps itself in the perfect crystal, by 0.19 eV, so no more than the rest of its depth binds it to the defect.", "These numbers aren't settled, and are only for information. Counted from the valence-band top, the runs put the level (0/−1) at 0.27 eV.", "O₂ is taken as no richer than at 1000 K and 1 bar, and all else is at 0 K. With the Fermi level less than 1.77 eV below the conduction-band bottom its energy is below zero, so it would form until it had pushed the Fermi level back.", "The charge −1 is stable by only 0.23 eV, which is within this method's error, so it may not be stable at all. Only the nearest neighbours are listed, so longer bonds may be left out. HSE06 often makes so wide a gap too narrow, by a few tenths of an eV or, in the widest, by over 2 eV, so levels may lie further from one edge or both than is given, and one just inside the true gap may be missed. The edges' error also passes into the formation energies of charged states, and of those with a shallow or localised carrier.", "The remaining notes are on the crystal's structure and ground state.", "The crystal lies 15 meV per atom above another structure of this formula, a measured one (COD 9008599) in space group Fm-3m."]}, "run_times": {"this_property": ["Our DFT code, r²SCAN single point (4 atoms, 144 k-points): 4 s on 4 vCPUs (Intel Xeon).", "Our DFT code, HSE06 single point with band energies (4 atoms, 144 k-points, bands at 1 k-point): 7 s on 16 vCPUs (AMD EPYC).", "Our DFT code, r²SCAN single point with band energies (4 atoms, 320 k-points, bands at 4 k-points): 7 s on 4 vCPUs (Intel Xeon Platinum 8259CL).", "Our DFT code, r²SCAN DFPT Γ-point phonons, permittivity and Born charges with their ground state (4 atoms, 196 k-points, further k-points of its own for the field's response): 15 s on 4 vCPUs (Intel Xeon 6975P-C).", "pydefect, finite-size charge corrections, 15 runs: 2 to 7 s each on 4 vCPUs, summing to 46 s.", "Its runs, timed or not, include those on the perfect crystal, and any on an element, but not those behind its hull of competing phases."]}}